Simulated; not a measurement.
{"formula": "FeTaO4", "space_group": "C2/m", "property": "magnetocrystalline anisotropy and orbital moments", "method": {"name": "r²SCAN with spin–orbit coupling, in the projected form, by second variation", "program": "dft", "known_error": "On insulators with first-row d³ or high-spin d⁵ ions in our tests, it missed the measured anisotropy by up to 0.35 meV per magnetic atom. On eight of those in the DFT code, second variation missed by up to 0.13 meV, which was half of that crystal's measured value, and gave the wrong sign for one with a tiny anisotropy. r²SCAN has no unique form for spins that can tilt. On 60 random magnets with small cells, in the DFT code but with older PAW data and coarser k-meshes, the spin–orbit part in its multicollinear form, which we trust less, differed from the projected form's by a median of 21%, and had the other sign for 6. In the projected form, second variation came within 10% of self-consistent runs for 56 of the 58 of those that had both."}, "notes": ["In the calculated order, spins are opposed in half of the Fe–Fe pairs at 3.18 Å and in all at 3.84 Å. The real crystal's pattern can be another.", "With so heavy an element, second variation can be a third off a self-consistent result.", "The anisotropy is for 0 K, and includes the dipolar energy. We haven't tested the orbital moments against measurements.", "An element's sites are numbered as they come in the structure.", "The remaining notes are on the crystal's structure and ground state.", "In our tests on oxides, the gap in r²SCAN with a U missed measured ones by 0.5 eV on average, and was about as often too wide as too narrow.", "r²SCAN+U can choose the wrong magnetic order, or give one to a crystal that really has none."], "structure": {"cell": {"a": 12.554, "b": 3.843, "c": 6.672, "beta": 107.52}, "sites": [["Fe", "4i", 0.197, 0, 0.3061], ["Ta", "4i", 0.1042, 0, 0.7234], ["O", "4i", 0.0545, 0, 0.3687], ["O", "4i", 0.1372, 0, 0.008], ["O", "4i", 0.2563, 0, 0.6485], ["O", "4i", 0.3663, 0, 0.3]], "relaxed_in": "r²SCAN+U (U = 2.5 eV on Fe)", "starting_structure": "a calculated one from the Alexandria database"}, "values": {"anisotropy_constant_MJ_per_m3": 0.28, "anisotropy_energy_meV_per_magnetic_atom": 0.13, "easy_axis": "[1 0 −0.89]", "hard_axis": "[−0.02 1 −0.05]", "direction_is_clear_of_the_known_error": false, "orbital_moments_μB": {"spins along [1 0 −0.89]": {"Fe": 0.014}, "spins along [0.36 0.17 1]": {"Fe": 0.011}}}, "ground_state": {"method": "r²SCAN+U", "program": "dft", "energy_above_hull_meV_per_atom": 9, "magnetic_order": "antiferromagnetic"}, "notes_on_the_results": {"notes": ["Spin–orbit coupling is added to the collinear state by second variation. In r²SCAN the spin moments within atomic spheres are Fe ±3.81, O1 ±0.10, O2 ±0.12, O3 ±0.06, O4 ±0.06 μB. This calculation leaves out the U, so its moments and gap differ from the ground state's. Without spin–orbit coupling, and on a rough k-mesh, the gap is about 2.0 eV.", "The easiest direction comes out as [1 0 −0.89]. Spins along [0.36 0.17 1] cost 0.133 meV per magnetic atom more, and along [−0.02 1 −0.05], the hardest, 0.526. The barrier between the first two is K = 0.278 MJ/m³, to within about 0.002 from the k-points and their smearing. In our tests on insulators semilocal functionals have missed by as much as this K, so which direction is easiest is in some doubt. The order has less symmetry than the crystal, and this is for the domain whose spins are reversed by the shortest step along [110] and kept by that along [1 −1 0].", "In meV per magnetic atom, the energy along [0.36 0.17 1] less that along [1 0 −0.89] is made of +0.141 from spin–orbit coupling in second variation and −0.007 from the dipolar fields between the atoms (without a sample's shape). Half the change in each element's spin–orbit energy is Fe +0.066, Ta +0.055, O +0.010. That splits what two elements cause together equally between them, and would add up to the first part if second order were exact.", "Orbital moments are means over a site's atoms, projected on orthogonalised (Löwdin) atomic orbitals, in second variation, and positive where parallel to the atom's spin.", "The dipolar part is summed over the spin density of the run without spin–orbit coupling. It leaves out each atom's field on itself, taking an atom to be all the points that lie nearest to it.", "In its projected form, r²SCAN sees the spin density only along the direction that is being tested, so a tilt of the spins away from that direction has no exchange field.", "The finest k-mesh has 288 points, with a smearing of 0.05 eV. The directions are compared by their free energies at that smearing. The PAW data and the cutoff, of 594 eV, are the defaults of the DFT code.", "The remaining notes are on the crystal's structure and ground state.", "The crystal lies 9 meV per atom above another structure of this formula, one from the Materials Project in space group P2/c."]}, "run_times": {"this_property": ["r²SCAN single point (24 atoms, 36 k-points, spin-polarised): 25 s on 4 vCPUs (Intel Xeon).", "NumPy and SciPy, dipolar sum over the spin density: 11 s on 4 vCPUs (Intel Xeon).", "r²SCAN single point with force-theorem magnetic anisotropy, continued from the converged state (24 atoms, 36 k-points, 288-point k-mesh for the non-self-consistent bands, spin-polarised): 8.5 min on 4 vCPUs (Intel Xeon).", "Together these used 36 vCPU-minutes."]}}